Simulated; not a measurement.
{"formula": "FeOTe", "space_group": "Cmmm", "property": "magnetic ground state among collinear orders", "method": {"name": "r²SCAN", "program": "dft", "known_error": "On oxides and halides that come out as metals without a U in our tests, it told rightly whether a magnet has a net moment or is an antiferromagnet in 25 of 44, and gave moments to 32 of 38 that have no magnetic order. Its competing phases and elements may have used any of our builds. Put on one zero, their energies agreed within 0.13 meV per atom in nine of ten, but about one magnetic run in fifty ended in another state."}, "notes": ["The moments are spins alone, and a site's is that within a sphere whose radius is about 0.4 of its atom's shortest bond.", "The values with spin–orbit coupling rest on a further run, with no atom moved and the spins started along c. All the others leave it out.", "Plain r²SCAN's moments in the antiferromagnetic metals that we tested were about right where the measured ones are large, but 1 to 2 μB too high where those are about 2 μB or less. Plain r²SCAN also gives moments, small or large, to many metals that have no magnetic order.", "Without a U, r²SCAN can turn an insulating oxide or halide with moments into a metal."], "caution": "Some of these results are doubtful; see the notes after them.", "values": {"magnetic_order": "antiferromagnetic", "kind_of_order_is_decided_in_this_method": true, "net_moment_μB_per_formula_unit": 0.0, "site_moments_μB": {"Fe": [3.39, -3.39]}, "with_spin_orbit": {"sizes_of_spin_moments_μB": {"Fe": 3.39}}, "without_it_on_the_same_k_points": {"sizes_of_spin_moments_μB": {"Fe": 3.39}}, "list_of_orders": [{"order": "the ground state's order (spins opposed in half of the Fe–Fe pairs at 3.00 Å, all at 3.78 Å, all at 4.47 Å, all at 6.52 Å and half at 6.57 Å)", "energy_meV_per_magnetic_atom": -141}, {"order": "spins opposed in half of the Fe–Fe pairs at 3.00 Å, all at 3.78 Å, all at 4.47 Å, none at 6.52 Å and half at 6.57 Å", "energy_meV_per_magnetic_atom": -134}, {"order": "spins opposed in half of the Fe–Fe pairs at 3.00 Å, all at 3.78 Å, none at 4.47 Å, none at 6.52 Å and half at 6.57 Å", "energy_meV_per_magnetic_atom": -102}, {"order": "spins opposed in none of the Fe–Fe pairs at 3.00 Å, none at 3.78 Å, none at 4.47 Å, all at 6.52 Å and all at 6.57 Å", "energy_meV_per_magnetic_atom": -15.5}, {"order": "parallel spins", "energy_meV_per_magnetic_atom": 0}]}, "structure": {"cell": {"a": 3.868, "b": 4.494, "c": 5.869}, "sites": [["Fe", "2a", 0, 0, 0], ["O", "2b", 0.5, 0, 0], ["Te", "2d", 0, 0, 0.5]], "relaxed_in": "r²SCAN", "starting_structure": "a calculated one from the Alexandria database"}, "ground_state": {"method": "r²SCAN", "program": "dft", "energy_above_hull_meV_per_atom": 214}, "notes_on_the_results": {"notes": ["By their coarse meshes of k-points, the list's energies can be several meV off.", "The crystal's relaxation began in space group Pmmn with 6 atoms in the primitive cell, and ended within 0.03 Å of the higher symmetry of space group Cmmm.", "Another structure of this formula, one from Alexandria in space group Amm2, lies 49 meV per atom below the crystal.", "Spins are opposed in half of the Fe–Fe pairs at 2.96 Å and in all at 3.87 Å. The spins form alternating (111) layers, 2.6 Å apart. The pairs that O or Te bridges at over 140° are Fe–O–Fe at 3.87 Å (180°) and 4.49 Å (180°), all opposed; and Fe–Te–Fe at 5.87 Å (180°), all opposed.", "This is the lowest state found from 24 collinear starts. The list's distances and energies, per Fe, are from rougher runs with fewer k-points, on one structure from earlier in the search, far from the final one. With the two compared states relaxed and with the full k-points, this state lies 112 meV per Fe below parallel spins. The list leaves out further states, from +17.9 up."]}}